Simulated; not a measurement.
{"formula": "SrCaTe2", "space_group": "R-3m", "property": "Seebeck coefficient against doping and temperature", "of": {"carriers": "electrons"}, "method": {"name": "Boltzmann equation at a constant relaxation time, on r²SCAN's bands with spin–orbit coupling and without rVV10", "program": "The DFT code and BoltzTraP2 26.3.1", "known_error": "In our only tests with gaps over 1 eV in r²SCAN, on three oxides and TiCoSb, whose gaps reach 2.2 eV, it fell short of all 14 measured coefficients, typically by a third."}, "notes": ["BoltzTraP2 interpolated the bands from 206 k-points that symmetry leaves distinct, and misses further points near the edges by about 1 meV.", "Each mass is that of one parabolic band with as many electrons and the same conductivity or Seebeck coefficient.", "The values without an axis are for grains of all orientations side by side.", "While one sign of carrier conducts, the coefficient depends on how the relaxation time changes with energy, and not on its length. The second set of values has scattering in proportion to the density of states, which in doped crystals missed measurements by more, nearly always falling short, and sometimes had the wrong sign.", "The highest power factor is sought among the dopings of 10¹⁷ to 10²¹ per cm³ that give the coefficient the carriers' own sign, and leave the Fermi level within 0.5 eV of the gap.", "Doping only moves the Fermi level in the static crystal's bands, which is crude at 10²¹ per cm³. Phonon drag and polarons are left out, and whether the crystal can be so doped or so heated isn't calculated.", "The remaining notes are on the crystal's structure and ground state.", "The gap in r²SCAN+rVV10 is typically 20 to 30% too narrow, by our tests.", "With spin–orbit coupling a gap in r²SCAN+rVV10 is usually too narrow, so it needn't be nearer the real one than the gap without."], "caution": "Some of these results are doubtful; see the notes after them.", "structure": {"cell": {"a": 4.599, "c": 22.555}, "sites": [["Sr", "3a", 0, 0, 0], ["Ca", "3b", 0, 0, 0.5], ["Te", "6c", 0, 0, 0.2458]], "relaxed_in": "r²SCAN+rVV10", "starting_structure": "a calculated one from the Alexandria database"}, "values": {"net_doping_per_cm3": [1e+18, 1e+19, 1e+20, 1e+21], "seebeck_coefficient_microvolt_per_K": {"300 K": [-484, -289, -117, -29], "600 K": [-575, -378, -190, -58], "900 K": [-629, -431, -238, -86]}, "seebeck_coefficient_with_scattering_by_density_of_states_microvolt_per_K": {"300 K": [-435, -242, -83, -15], "600 K": [-526, -329, -147, -33], "900 K": [-578, -381, -191, -52]}, "seebeck_coefficient_by_axis_microvolt_per_K": {"a": {"300 K": [-484, -289, -117, -29], "600 K": [-575, -378, -190, -59], "900 K": [-629, -431, -239, -86]}, "c": {"300 K": [-484, -289, -117, -28], "600 K": [-575, -377, -190, -58], "900 K": [-628, -430, -238, -86]}}, "conductivity_over_relaxation_time_1e18_per_ohm_m_s": {"300 K": [0.077, 0.77, 7.5, 66], "600 K": [0.074, 0.74, 7.3, 66], "900 K": [0.072, 0.72, 7.1, 65]}, "conductivity_over_relaxation_time_by_axis_1e18_per_ohm_m_s": {"a": {"300 K": [0.077, 0.76, 7.5, 66], "600 K": [0.074, 0.74, 7.3, 66], "900 K": [0.072, 0.72, 7.1, 65]}, "c": {"300 K": [0.078, 0.78, 7.6, 66], "600 K": [0.075, 0.75, 7.4, 65], "900 K": [0.073, 0.73, 7.2, 65]}}, "undoped_seebeck_coefficient_microvolt_per_K": {"900 K": -267}, "undoped_seebeck_coefficient_with_scattering_by_density_of_states_microvolt_per_K": {"900 K": -126}, "undoped_seebeck_coefficient_by_axis_microvolt_per_K": {"a": {"900 K": -266}, "c": {"900 K": -267}}, "undoped_conductivity_over_relaxation_time_1e18_per_ohm_m_s": {"900 K": 0.00017}, "undoped_conductivity_over_relaxation_time_by_axis_1e18_per_ohm_m_s": {"a": {"900 K": 0.00017}, "c": {"900 K": 0.00017}}, "undoped_carriers_of_each_sign_per_cm3": {"900 K": 1500000000000000.0}, "fermi_level_above_the_conduction_band_bottom_eV": {"300 K": [-0.08, -0.02, 0.07, 0.36], "600 K": [-0.22, -0.1, 0.05, 0.35], "900 K": [-0.37, -0.19, 0.0, 0.34]}, "conductivity_mass_in_electron_masses": {"300 K": [0.37, 0.37, 0.38, 0.43], "600 K": [0.38, 0.38, 0.38, 0.43], "900 K": [0.39, 0.39, 0.4, 0.43]}, "seebeck_mass_in_electron_masses": {"300 K": [0.93, 0.93, 0.94, 0.97], "600 K": [0.94, 0.94, 0.95, 0.99], "900 K": [0.95, 0.95, 0.96, 1.0]}, "highest_power_factor_over_relaxation_time_1e10_W_per_m_K2_s": {"300 K": 10, "600 K": 28, "900 K": 51}, "doping_at_that_power_factor_per_cm3": {"300 K": 8e+19, "600 K": 2e+20, "900 K": 4e+20}, "seebeck_coefficient_at_that_power_factor_microvolt_per_K": {"300 K": -134, "600 K": -133, "900 K": -134}, "gap_of_these_bands_eV": 1.74}, "ground_state": {"method": "r²SCAN+rVV10", "program": "dft", "energy_above_hull_meV_per_atom": 6, "magnetic_order": "none"}, "notes_on_the_results": {"notes": ["The bands have a gap of 1.74 eV, against a gap of 2.00 eV without spin–orbit coupling.", "Within 0.3 eV of their bottom, the conduction bands have minima at the zone-boundary point k = (0, 0.5, 1) (3 valleys). Here k is in the reciprocal axes of the conventional cell. Valleys with a barrier of under 15 meV between them count as one.", "The undoped values hang on the gap, and the coefficient above all on the assumption that electrons and holes have the same relaxation time. At 900 K they hold only for a perfect crystal, since a real one's defects can outnumber so few carriers. At 900 K the coefficient can be tens of μV/K off, since the sums count no state over 18 kT from the Fermi level. At 300 and 600 K the gap is too wide for the sums to give them."]}, "run_times": {"this_property": ["r²SCAN single point, 2 runs (4 atoms): 5 s (64 k-points) and 8 s (256 k-points) on 4 vCPUs (AMD EPYC).", "r²SCAN single point with band energies, 2 runs (4 atoms, 64 k-points): 4 s (bands at 10 k-points) and 7 s (bands at 48 k-points) on 4 vCPUs (AMD EPYC).", "r²SCAN+SOC single point with band energies (4 atoms, 64 k-points, bands at 35 k-points): 14 s on 4 vCPUs (AMD EPYC).", "r²SCAN+SOC single point with band energies, 2 runs (4 atoms, 64 k-points): 9 s (bands at 102 k-points) and 11 s (bands at 109 k-points) on 16 vCPUs (AMD EPYC).", "BoltzTraP2, band interpolation and Boltzmann transport (4 atoms, 5 bands, 206 irreducible k-points): 4 s on 4 vCPUs (Intel Xeon).", "BoltzTraP2, band interpolation and search for valleys (4 atoms, 5 bands, 206 irreducible k-points): 3 s on 4 vCPUs (Intel Xeon).", "Together these used 8.3 vCPU-minutes."]}}